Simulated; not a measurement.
{"formula": "Cu3InS4", "space_group": "Pmn2_1", "property": "optical response and colour of a metal", "method": {"name": "r²SCAN", "program": "dft", "known_error": "In our tests on 21 metals, its reflectance near 633 nm missed the measured one by 4 percentage points in the median, but by 19 to 28 in copper, TiN and AuAl₂, and in an earlier test by 38 in VN."}, "notes": ["The spectrum is that of independent particles, without local fields or spin–orbit coupling. The free electrons' damping isn't calculated, but taken as 0.1 eV. The transitions between bands are smeared by 0.1 eV, and their lifetimes, which would smooth peaks and dips, are left out.", "A reflectance is a flat surface's at normal incidence, and the colour is that of its mirror reflection in daylight. They and ε are means over polarisations. The film is free-standing and has that mean ε, and the sunlight is AM1.5G. The sphere is far smaller than the wavelength, and a value for a range is a mean over photon energy. The dip is the lowest clear local minimum from 390 to 750 nm, and its place is only rough.", "r²SCAN puts the filled d bands of Cu too high, so any transitions from them begin too low, in a true metal by some tenths of an eV.", "The lowest plasmon is taken as the first energy at which ε₁ rises through zero with an ε₂ under 2, or under 5 if that zero is sharp. The strongest peak of energy loss can lie far higher."], "values": {"unscreened_plasma_energy_of_free_electrons_eV": 2.87, "least_unscreened_plasma_energy_over_polarisations_eV": 2.26, "polarisation_of_plasmon_and_onset": "along c", "lowest_plasmon_eV": 1.72, "interband_onset_eV": null, "width_of_clear_window_above_plasmon_eV": 0.64, "reflectance_percent": {"450 nm": 15, "550 nm": 10, "633 nm": 4, "650 nm": 4}, "permittivity_at_633_nm": {"ε1": 1.4, "ε2": 0.77}, "dip_in_reflectance": {"wavelength_nm": 630, "reflectance_percent": 4}, "interband_ε2": {"0.5 eV": 26, "0.75 eV": 22, "1 eV": 11, "1.25 eV": 3.8, "1.5 eV": 1.5, "2 eV": 0.64, "3 eV": 1.8, "5 eV": 5.8}, "colour_CIELAB": {"L*": 36, "a*": -9, "b*": -16, "C*": 18}, "sunlight_absorbed_by_an_opaque_piece_percent": 58, "daylight_through_a_10_nm_film_percent": 88, "width_of_hyperbolic_range_eV": 0.0, "absorption_of_a_small_sphere_in_water_um2_per_um3": {"400 to 700 nm": 6.6, "700 to 1350 nm": 30}, "mean_interband_ε2_from_800_to_2500_nm": 12}, "structure": {"cell": {"a": 7.503, "b": 6.481, "c": 6.295}, "sites": [["Cu", "2a", 0, 0.1728, 0], ["Cu", "4b", 0.2496, 0.6644, 0.001], ["In", "2a", 0, 0.8379, 0.5007], ["S", "2a", 0, 0.1961, 0.6428], ["S", "2a", 0, 0.839, 0.1055], ["S", "4b", 0.2342, 0.3435, 0.144]], "relaxed_in": "r²SCAN", "starting_structure": "a calculated one from the Alexandria database"}, "ground_state": {"method": "r²SCAN", "program": "dft", "energy_above_hull_meV_per_atom": 11, "magnetic_order": "none"}, "notes_on_the_results": {"notes": ["The free electrons' plasma energy is 2.87 eV (2.6 along a, 2.3 along b and 3.5 along c). The plasmon is given for light polarised along c, where the crystal conducts best. With the transitions between bands, the lowest plasmon lies at 1.72 eV, where that polarisation's ε₁ rises through zero and ε₂, with the free electrons' part, is 0.68. By axis, the lowest plasmons are: 1.79 eV along a, 1.84 eV along b and 1.72 eV along c.", "Up to 8 eV, the mean ε₂ of the transitions between bands has a local peak of 8.0 at 6.3 eV. For light polarised along c, the ε₂ of the transitions between bands is already over 1 at 0.3 eV, the lowest energy that is looked at, so no onset is given. But it falls under 1 higher up. Counting only energies below 5 eV, it stays there longest from 1.36 eV, and that stretch ends at 2.36 eV. It stays under 1 from the plasmon up to 2.36 eV, which is a clear window of 0.64 eV.", "Between 0.5 and 5 eV, a small sphere of it in water absorbs with its most prominent peak at 1.46 eV, where its cross-section for each volume is 81 μm² per μm³ and ε is −3.2 + 1.1i for the polarisation that absorbs most. The sphere's plasmon needs ε₁ near −3.5 and a small ε₂.", "From 1.73 eV to 1.83 eV, ε₁ is negative for one polarisation and positive for another. But to count as hyperbolic it has to be larger in size than ε₂ in both, and no such range is 0.05 eV wide. Within that stretch it comes nearest at 1.77 eV, where ε is −0.16 + 1.0i along a, −0.62 + 1.2i along b and 0.40 + 0.64i along c.", "The remaining notes are on the crystal's structure and ground state.", "Another structure of this formula, one built by analogy with a form of Cu₃SnS₄, in space group I-42m, lies 8 meV per atom below the crystal."]}, "run_times": {"this_property": ["r²SCAN single point with independent-particle optics (16 atoms, 200 k-points, 100-point k-mesh for the optics, 185 bands, k·p interpolation between the k-points): 3.6 min on 4 vCPUs (Intel Xeon)."]}}